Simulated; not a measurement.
{"series": "The ions of YH₃₋ₙ(OEt)ₙ, in the gas", "what_changes": "the number of H ligands that OEt replaces, n", "about": "These values are gathered from the members' own records, and the series may have further members that aren't given here. A pair of members is compared in the methods that have both. The methods disagree on it if two put it in opposite orders, each by more than any stated margin, and it's otherwise too close to tell if one is within that margin. Signs are counted likewise. A percentage is null where the mean size is within the margin. Agreement between methods doesn't show that they're right.", "quantities": [{"quantity": "the vertical ionisation energy, in eV", "methods_and_checks": ["Single points in PySCF, in a triple-zeta basis with diffuse functions (quadruple zeta for CCSD(T)), on ωB97X-D3(BJ) structures, with a shared spin–orbit shift and, unless the value is vertical, zero-point energy. A member may never have been made. The check that follows covers only the members that are marked as within it. On 24 measured vertical ionisation energies of transition metals' compounds (d⁰ and d¹⁰ halides and oxides, metallocenes and two carbonyls), ωB97M-V is off by a mean of 0.22 eV (2.3%), which passes the limit of 5% that was set beforehand, as do its trends."], "members": [{"member": "YH3", "ωB97M-V": 9.6, "PBE0-D3(BJ)": 9.22, "r²SCAN-D4": 9.03, "B2GP-PLYP-D3(BJ)": 9.44, "CCSD(T)": 9.58}, {"member": "YH(OEt)2", "ωB97M-V": 8.95, "PBE0-D3(BJ)": 8.48, "r²SCAN-D4": 8.14, "B2GP-PLYP-D3(BJ)": 8.66, "CCSD(T)": 8.8}, {"member": "Y(OEt)3", "ωB97M-V": 9.27, "PBE0-D3(BJ)": 8.57, "r²SCAN-D4": 8.1, "B2GP-PLYP-D3(BJ)": 9.39}], "agreement": {"margin": 0.05, "all methods": {"on_each_member's_sign": {"agree": 3, "disagree": 0}, "on_each_pair's_order": {"agree": 1, "disagree": 0, "too_close_to_tell": 2}}, "PBE0-D3(BJ) against ωB97M-V": {"on_each_member's_sign": {"agree": 3, "disagree": 0}, "on_each_pair's_order": {"agree": 3, "disagree": 0}, "mean_difference": -0.517, "mean_absolute_difference_as_percent_of_the_mean_size": 5.6, "mean_absolute_difference_in_changes_between_members_as_percent_of_their_mean_size": 49.2}, "r²SCAN-D4 against ωB97M-V": {"on_each_member's_sign": {"agree": 3, "disagree": 0}, "on_each_pair's_order": {"agree": 2, "disagree": 0, "too_close_to_tell": 1}, "mean_difference": -0.85, "mean_absolute_difference_as_percent_of_the_mean_size": 9.2, "mean_absolute_difference_in_changes_between_members_as_percent_of_their_mean_size": 92.3}, "B2GP-PLYP-D3(BJ) against ωB97M-V": {"on_each_member's_sign": {"agree": 3, "disagree": 0}, "on_each_pair's_order": {"agree": 2, "disagree": 0, "too_close_to_tell": 1}, "mean_difference": -0.11, "mean_absolute_difference_as_percent_of_the_mean_size": 2.0, "mean_absolute_difference_in_changes_between_members_as_percent_of_their_mean_size": 63.1}, "CCSD(T) against ωB97M-V": {"on_each_member's_sign": {"agree": 2, "disagree": 0}, "on_each_pair's_order": {"agree": 1, "disagree": 0}, "mean_difference": -0.085, "mean_absolute_difference_as_percent_of_the_mean_size": 0.9, "mean_absolute_difference_in_changes_between_members_as_percent_of_their_mean_size": 20.0}}}, {"quantity": "the adiabatic ionisation energy, in eV", "methods_and_checks": ["Single points in PySCF, in a triple-zeta basis with diffuse functions (quadruple zeta for CCSD(T)), on ωB97X-D3(BJ) structures, with a shared spin–orbit shift and, unless the value is vertical, zero-point energy. A member may never have been made. Each ion has the lowest form that any start reached. Other isomers weren't searched for, and may lie lower. The check that follows covers only the members that are marked as within it. On 23 measured adiabatic ionisation energies of transition metals' compounds (small oxides, carbonyls, Cp compounds and three monofluorides), ωB97M-V is off by a mean of 0.22 eV (2.9%), which passes the limit of 5% that was set beforehand, as do its trends."], "members": [{"member": "YH3", "note": "YH3⁺ has 1 new H–H contact at a bonding distance (0.78 Å). So this value isn't comparable with an intact ion's.", "ωB97M-V": 7.47, "PBE0-D3(BJ)": 7.31, "r²SCAN-D4": 7.27, "B2GP-PLYP-D3(BJ)": 7.4, "CCSD(T)": 7.56}, {"member": "YH(OEt)2", "ωB97M-V": 8.29, "PBE0-D3(BJ)": 8.02, "r²SCAN-D4": 8.0, "B2GP-PLYP-D3(BJ)": 8.07, "CCSD(T)": 8.24}, {"member": "Y(OEt)3", "ωB97M-V": 8.5, "PBE0-D3(BJ)": 8.29, "r²SCAN-D4": 8.1, "B2GP-PLYP-D3(BJ)": 8.59}], "agreement": {"margin": 0.05, "all methods": {"on_each_member's_sign": {"agree": 3, "disagree": 0}, "on_each_pair's_order": {"agree": 3, "disagree": 0}}, "PBE0-D3(BJ) against ωB97M-V": {"on_each_member's_sign": {"agree": 3, "disagree": 0}, "on_each_pair's_order": {"agree": 3, "disagree": 0}, "mean_difference": -0.213, "mean_absolute_difference_as_percent_of_the_mean_size": 2.6, "mean_absolute_difference_in_changes_between_members_as_percent_of_their_mean_size": 10.7}, "r²SCAN-D4 against ωB97M-V": {"on_each_member's_sign": {"agree": 3, "disagree": 0}, "on_each_pair's_order": {"agree": 3, "disagree": 0}, "mean_difference": -0.297, "mean_absolute_difference_as_percent_of_the_mean_size": 3.7, "mean_absolute_difference_in_changes_between_members_as_percent_of_their_mean_size": 19.4}, "B2GP-PLYP-D3(BJ) against ωB97M-V": {"on_each_member's_sign": {"agree": 3, "disagree": 0}, "on_each_pair's_order": {"agree": 3, "disagree": 0}, "mean_difference": -0.0667, "mean_absolute_difference_as_percent_of_the_mean_size": 1.6, "mean_absolute_difference_in_changes_between_members_as_percent_of_their_mean_size": 30.1}, "CCSD(T) against ωB97M-V": {"on_each_member's_sign": {"agree": 2, "disagree": 0}, "on_each_pair's_order": {"agree": 1, "disagree": 0}, "mean_difference": 0.02, "mean_absolute_difference_as_percent_of_the_mean_size": 0.9, "mean_absolute_difference_in_changes_between_members_as_percent_of_their_mean_size": 17.1}}}, {"quantity": "the adiabatic electron affinity, in eV", "methods_and_checks": ["Single points in PySCF, in a triple-zeta basis with diffuse functions (quadruple zeta for CCSD(T)), on ωB97X-D3(BJ) structures, with a shared spin–orbit shift and, unless the value is vertical, zero-point energy. A member may never have been made. Each ion has the lowest form that any start reached. Other isomers weren't searched for, and may lie lower. The check that follows covers only the members that are marked as within it. On 36 measured adiabatic electron affinities of transition metals' compounds (mostly oxides and carbonyls, with only two halides), ωB97M-V is off by a mean of 0.20 eV (9.8%), which passes the limit of 12% that was set beforehand, as do its trends."], "members": [{"member": "YH3", "ωB97M-V": 0.72, "PBE0-D3(BJ)": 0.9, "r²SCAN-D4": 0.97, "B2GP-PLYP-D3(BJ)": 0.84, "CCSD(T)": 0.89}, {"member": "YH(OEt)2", "ωB97M-V": 0.44, "PBE0-D3(BJ)": 0.63, "r²SCAN-D4": 0.68, "B2GP-PLYP-D3(BJ)": 0.55, "CCSD(T)": 0.61}, {"member": "Y(OEt)3", "ωB97M-V": 0.36, "PBE0-D3(BJ)": 0.55, "r²SCAN-D4": 0.59, "B2GP-PLYP-D3(BJ)": 0.46}], "agreement": {"margin": 0.05, "all methods": {"on_each_member's_sign": {"agree": 3, "disagree": 0}, "on_each_pair's_order": {"agree": 3, "disagree": 0}}, "PBE0-D3(BJ) against ωB97M-V": {"on_each_member's_sign": {"agree": 3, "disagree": 0}, "on_each_pair's_order": {"agree": 3, "disagree": 0}, "mean_difference": 0.187, "mean_absolute_difference_as_percent_of_the_mean_size": 36.8, "mean_absolute_difference_in_changes_between_members_as_percent_of_their_mean_size": 2.8}, "r²SCAN-D4 against ωB97M-V": {"on_each_member's_sign": {"agree": 3, "disagree": 0}, "on_each_pair's_order": {"agree": 3, "disagree": 0}, "mean_difference": 0.24, "mean_absolute_difference_as_percent_of_the_mean_size": 47.4, "mean_absolute_difference_in_changes_between_members_as_percent_of_their_mean_size": 5.6}, "B2GP-PLYP-D3(BJ) against ωB97M-V": {"on_each_member's_sign": {"agree": 3, "disagree": 0}, "on_each_pair's_order": {"agree": 3, "disagree": 0}, "mean_difference": 0.11, "mean_absolute_difference_as_percent_of_the_mean_size": 21.7, "mean_absolute_difference_in_changes_between_members_as_percent_of_their_mean_size": 5.6}, "CCSD(T) against ωB97M-V": {"on_each_member's_sign": {"agree": 2, "disagree": 0}, "on_each_pair's_order": {"agree": 1, "disagree": 0}, "mean_difference": 0.17, "mean_absolute_difference_as_percent_of_the_mean_size": 29.3, "mean_absolute_difference_in_changes_between_members_as_percent_of_their_mean_size": 0.0}}}, {"quantity": "the peak of the total cross section for ionisation by electrons, in Å²", "methods_and_checks": ["The binary-encounter-Bethe (BEB) model, on PySCF's Hartree–Fock orbitals with its threshold moved to DFT's ionisation energy, or on G₀W₀'s levels from ωB97X-D3(BJ). Both have core potentials beyond Ne. On 1 measured peak cross section of a transition metal's compound, BEB on Hartree–Fock's levels is off by 0.30 Å² (2.0%), but that is too few to judge."], "members": [{"member": "YH3", "BEB on Hartree–Fock's levels": 6.95, "BEB on G₀W₀'s levels": 7.14}, {"member": "YH(OEt)2", "BEB on Hartree–Fock's levels": 18.3, "BEB on G₀W₀'s levels": 20.9}, {"member": "Y(OEt)3", "BEB on Hartree–Fock's levels": 25.2, "BEB on G₀W₀'s levels": 28.5}], "agreement": {"BEB on G₀W₀'s levels against BEB on Hartree–Fock's levels": {"on_each_member's_sign": {"agree": 3, "disagree": 0}, "on_each_pair's_order": {"agree": 3, "disagree": 0}, "mean_difference": 2.03, "mean_absolute_difference_as_percent_of_the_mean_size": 12.1, "mean_absolute_difference_in_changes_between_members_as_percent_of_their_mean_size": 17.0}}}, {"quantity": "the mean static electronic polarisability, in Å³", "methods_and_checks": ["ωB97M-V without its VV10 term, in PySCF, with all electrons in x2c-TZVPPall and diffuse functions. The polarisability is the electronic part alone, from the dipole in small static fields. The check that follows covers only the members that are marked as within it. On 16 measured polarisabilities (of hydrides, halides, three metallocenes and OsO4), ωB97M-V is off by a mean of 0.31 Å³ (3.6%), which passes the limit of 6% that was set beforehand, as do its trends."], "members": [{"member": "YH3", "ωB97M-V": 7.7}, {"member": "YH(OEt)2", "ωB97M-V": 15.6}, {"member": "Y(OEt)3", "ωB97M-V": 19.3}]}]}